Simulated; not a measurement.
{"property": "core-level binding energies and their shifts (XPS)", "surface": "hydroxylated β-Ga₂O₃(010), with 5.8 terminal OH and 5.8 bridging OH per nm²", "species": "HCl (hydrogen chloride), after a reaction on the surface. It is split into Cl (bonded to the surface's Ga) and H (bonded to the surface's O). Within the adsorbate 1 Cl–H bond opened.", "structure_from": "r²SCAN+rVV10 in our DFT code relaxed it, after a search with a learned potential. That search was for the whole adsorbate and met this product on the way, so other products may lie lower, and the barrier to it wasn't calculated. In that functional it lies at -1.44 eV from the clean slab and the free adsorbate.", "series": ["Core levels of the products of the adsorption of the hydrides of Si, P, S and Cl on hydroxylated β-Ga₂O₃(010), with 5.8 terminal OH and 5.8 bridging OH per nm², changing the element", "Core levels of the products of the adsorption of the hydrogen halides on hydroxylated β-Ga₂O₃(010), with 5.8 terminal OH and 5.8 bridging OH per nm², changing the halogen", "Core levels of the products of the adsorption of chlorinating gases on hydroxylated β-Ga₂O₃(010), with 5.8 terminal OH and 5.8 bridging OH per nm², changing the gas", "Core levels of the products of the adsorption of HCl on hydroxylated crystalline oxides, changing the oxide", "Core levels of the products of the adsorption of HCl on β-Ga₂O₃(010), changing how the surface is ended"], "slab": "The slab was cut from the bulk crystal, with 6 planes, of which the lowest 2 are held. Water was split on it, at places that were sought with the learned potential PET-MAD and ranked in r²SCAN+rVV10. Its back has the same ending, which is held too. Here its cell has 33 H, 88 O, 48 Ga and Cl in all, on 1.37 nm², which makes 0.73 of the added species per nm². The clean face is metastable, as a rearranged form of a slab of 168 atoms lies about 0.9 eV lower in r²SCAN+rVV10.", "definition": "A binding energy is the energy that takes one electron out of that atom's core shell, with the other electrons relaxed and the nuclei held, as in the main line of an X-ray photoelectron spectrum (XPS). It counts from the clean face's vacuum level, with the substrate's own lines held where they are on the clean face, as spectra are aligned in practice. A measured spectrum counts from the sample's Fermi level, and so lies several eV lower, so it's the distances between the lines here, the substrate's included, that compare with one. A shift is this line less the other, so that a positive one is a higher binding energy. Its initial-state part is the change in the depth of the shell's Kohn–Sham level without a hole, and its final-state part is the rest, which is negative where the hole is better screened. Satellites, multiplets and vibrations are left out.", "method": "Plane-wave PAW DFT in VASP 6.6.1, in r²SCAN, HSE06 and PBEsol, all on that one structure, with a cutoff of 450 eV, real-space projectors, Gaussian smearing of 0.05 eV, the Γ point, and the Coulomb kernel cut off across the vacuum. The PAW files are H, O, Ga_d and Cl_GW. Each energy is the difference of two self-consistent total energies, with and without the hole (ΔSCF). The hole is spherical and has no spin, and the rest of the core is frozen. The runs have no spin. The electron leaves the slab. Our own classical correction turns the thin slab, with a hole in every cell, into a thick solid with one hole. It treats the hole as a charge in a layered dielectric (after Komsa and Pasquarello, Phys. Rev. Lett. 110, 095505, 2013), whose permittivity is the slab's own answer to a field in r²SCAN. With a hole the bands' fillings are held, with few or no empty bands, so VASP's warnings of too few bands and of their order are expected. The energy is minimised until a step gains under 3 meV, or for at most 16 steps (twice, if those still gain over 30), in PBEsol from the ground state's orbitals, and then in each other functional from the last one's. That aims at the state which grows out of the ground state, though where the hole pulls an empty level down, electrons can drift into it. Charges are Bader's, from critic2, and count the hole's own. They're only a rough guide to a shift, since a hole makes its atom's basin swell, and the border between two atoms of one element moves easily. So a species' gain of Bader electrons overstates what the hole draws from the slab, most of all where its atom is bonded to the surface. A bond here is a distance within about 0.4 Å of the sum of two covalent radii.", "scale": "The calculation gives only differences, so each functional is made to match one measured line of each element, which no shift depends on: Cl 2p3/2 at 207.39 eV in HCl gas (as given by Beach, 1985); Ga 2p3/2 at 1116.4 eV from the Fermi level in gallium (as given by the X-Ray Data Booklet), with HSE06 made to match r²SCAN on GaMe3 gas instead; O 1s at 539.9 eV in H2O gas (as given by Ozaki et al., 2016). ", "known_errors": "Our lab check was on OH, water and small molecules on oxides, half of them on TiO₂. r²SCAN missed 14 measured shifts between two lines of one element in one sample by 0.30 eV on average, or 11% of their mean size (HSE06 by 0.31 eV and PBEsol by 0.29 eV), and by 1.1 at most, and had the right sign in 14 of the 14 of 0.2 eV or more. It missed 4 distances between lines of unlike elements by 0.34 eV on average, or 0.16% (HSE06 by 0.26 eV and PBEsol by 0.53 eV), and by 0.5 at most. That met our own marks. It had no case like this one, with such a species on this sort of substrate, so these values' errors may be larger. The scale of Ga is set in a metallic crystal, and carries over to other materials less well. On such scales r²SCAN's binding energies of gases were off from measurements by -0.1 to +0.1 eV for Sn, -1.2 to -0.3 eV for Ti, -1.1 to -0.3 eV for Cr, +0.3 to +0.4 eV for Fe and +0.2 to +0.9 eV for Co (at most 0.3%), and no other element was tested. A distance between such a line and another element's has that error too, and shifts between like compounds should be surer. On the molecules by which we chose the PAW files, r²SCAN's shifts differed on average from those of all-electron PySCF, whose whole core relaxes, by 0.09 eV for Cl (3%; 7 molecules; 0.03 eV in the final-state part alone), 0.04 eV for Ga (2%; 4 molecules; 0.29 eV in the final-state part alone) and 0.03 eV for O (2%; 8 molecules; 0.05 eV in the final-state part alone). In tests on a few insulators and semiconductors, a line moved by 0.03 eV on average and 0.16 at most with the holes twice as far apart, at the same coverage (21 holes, in PBEsol); by 0.03 eV on average and 0.10 at most with a thicker slab (9 holes, in PBEsol); by 0.01 eV on average and 0.08 at most with a finer k-mesh (15 holes, in PBEsol); by 0.03 eV on average and 0.13 at most with a cutoff of 600 eV and exact projectors (9 holes, in r²SCAN). Between our thin slabs of one compound, the distance of the substrate's own lines from each other varies by up to about 0.4 eV (0.7 in SrTiO₃). No shift of a surface species from a free molecule was checked against measurements, and such a one also has the error of the face's vacuum level. The lines are for this coverage, and include the field of the species in the other cells. In three PBEsol tests outside metals, a quarter of the coverage moved a line by 0.14 to 0.37 eV, or 14 to 27% of the species' change to the vacuum level. A line also depends on its structure: bonds 0.02 Å shorter moved one molecule's Hf 4f by 0.22 eV.", "substrate": {"about": "Its own lines are of a hole on one atom near the clean slab's middle, which is only 6 Å under its outermost atoms, moved by their initial-state shifts to the mean of that element's atoms there.", "binding_energy_eV": {"Ga 2p3/2": {"r²SCAN": 1122.49, "HSE06": 1122.66, "PBEsol": 1122.23}, "O 1s": {"r²SCAN": 535.74, "HSE06": 535.76, "PBEsol": 535.77}}, "standard_deviation_of_those_atoms'_levels_in_r²SCAN_eV": {"Ga": 0.1, "O": 0.19}, "electronic_permittivity_in_the_slab's_middle_in_r²SCAN": 3.7, "change_of_the_vacuum_level_from_the_clean_face's_in_r²SCAN_eV": 0.3}, "lines": [{"line": "Cl 2p3/2", "atom": "Cl1", "which_is": "Cl, bonded to Ga of the surface", "atoms_like_it_with_itself": 1, "bond_lengths_ang": {"surface Ga": [2.45]}, "hydrogen_bonds": ["accepted from O, 2.44 Å from the H", "accepted from O, 2.23 Å from the H", "accepted from O, 2.22 Å from the H"], "height_over_the_clean_face's_outermost_heavy_atom_ang": 0.1, "binding_energy_eV": {"r²SCAN": 203.36, "HSE06": 203.35, "PBEsol": 203.38}, "shifts": [{"from": "free HCl's Cl bonded to H", "eV": {"r²SCAN": -4.03, "HSE06": -4.04, "PBEsol": -4.01}, "initial-state_part_in_r²SCAN_eV": -1.47, "final-state_part_in_r²SCAN_eV": -2.56}], "in_r²SCAN": {"bader_charge_without_and_with_the_hole_e": [-0.71, 0.03], "species'_gain_of_bader_electrons_with_the_hole": 0.26, "correction_for_the_hole's_images_already_included_eV": 2.5}}, {"line": "Ga 2p3/2", "atom": "Ga2", "which_is": "surface Ga bonded to 5 O, and to Cl of the species", "atoms_like_it_with_itself": 1, "bond_lengths_ang": {"O": [1.91, 1.91, 1.96, 1.99, 2.12], "species Cl": [2.45]}, "height_over_the_clean_face's_outermost_heavy_atom_ang": -1.7, "binding_energy_eV": {"r²SCAN": 1122.49, "HSE06": 1122.65, "PBEsol": 1122.24}, "shifts": [{"from": "the substrate's own line", "eV": {"r²SCAN": 0.0, "HSE06": -0.01, "PBEsol": 0.01}, "initial-state_part_in_r²SCAN_eV": -0.12, "final-state_part_in_r²SCAN_eV": 0.12}], "in_r²SCAN": {"bader_charge_without_and_with_the_hole_e": [1.95, 2.33], "correction_for_the_hole's_images_already_included_eV": 2.33}}, {"line": "O 1s", "atom": "O3", "which_is": "surface O bonded to 2 H and Ga", "atoms_like_it_with_itself": 1, "bond_lengths_ang": {"H": [0.97, 0.99], "Ga": [2.05]}, "hydrogen_bonds": ["donated to Cl, 2.22 Å from the H"], "height_over_the_clean_face's_outermost_heavy_atom_ang": -0.2, "binding_energy_eV": {"r²SCAN": 539.44, "HSE06": 539.49, "PBEsol": 539.22}, "shifts": [{"from": "the substrate's own line", "eV": {"r²SCAN": 3.7, "HSE06": 3.73, "PBEsol": 3.45}, "initial-state_part_in_r²SCAN_eV": 2.14, "final-state_part_in_r²SCAN_eV": 1.56}], "in_r²SCAN": {"bader_charge_without_and_with_the_hole_e": [-1.31, null], "correction_for_the_hole's_images_already_included_eV": 2.46}}], "agreement_of_the_functionals": {"shifts_whose_sign_they_agree_on": 2, "shifts_whose_sign_they_disagree_on": 0, "other_shifts_within_0.1_eV_of_zero_in_one_or_more": 1, "their_mean_span": "0.11 eV, or 4% of the shifts' mean size"}, "clean_face's_top_atoms'_binding_energies_in_r²SCAN_eV": ["O bonded to H and Ga, 0.2 Å deep: 536.30", "O bonded to H and Ga, 0.6 Å deep: 536.90", "Ga bonded to 4 O, 1.6 Å deep: 1122.52", "O bonded to H and 2 Ga, 1.7 Å deep: 536.92", "Ga bonded to 5 O, 1.9 Å deep: 1122.60", "Ga bonded to 6 O, 3.2 Å deep: 1122.49", "O bonded to 3 Ga, 1.9 Å deep: 535.66", "O bonded to 4 Ga, 3.3 Å deep: 535.92", "Ga bonded to 4 O, 3.4 Å deep: 1122.70"], "structure": {"about": "In Å, with z along the outward normal. The atoms with lines are numbered, and the rest of the species and the slab's nearest atoms follow.", "cell_ang": [[11.595, 0.0, 0.0], [-2.913, 11.854, 0.0], [0.0, 0.0, 22.0]], "atoms": ["Cl1 0.00 0.00 0.00", "Ga2 1.57 -0.06 -1.87", "O3 -3.10 0.16 -0.37", "H -2.94 1.10 -0.15", "H -2.18 -0.21 -0.36", "O 1.29 -1.94 -2.01", "O 3.11 -0.02 -0.75", "O 2.70 -0.02 -3.47", "O 1.34 1.92 -1.90", "Ga -4.18 -0.01 -2.10", "O 0.12 -0.14 -3.42", "H -0.73 1.61 -1.36", "H 2.87 -0.05 0.18", "H -0.92 -1.97 -1.10", "H -3.90 2.42 -1.26", "H 1.86 2.43 -1.21", "O -4.45 1.87 -1.90", "H 3.94 1.43 -1.23", "O -4.48 -1.84 -1.92", "O -1.41 1.90 -1.99", "H 4.18 -1.27 -1.39", "Ga -0.07 -2.16 -3.35", "Ga 1.48 0.00 -4.96", "O -1.46 -2.01 -1.91", "O -3.04 -0.02 -3.56", "Ga 2.72 -3.04 -1.77", "O -2.86 3.40 -0.55"]}, "run_times": ["the ground state of a slab in VASP, in PBEsol and then r²SCAN and then HSE06, with its answer to a field (170 atoms): 4,334 s on 16 vCPUs (AMD EPYC).", "a core hole of a slab in VASP, in PBEsol and then r²SCAN and then HSE06, 3 runs (170 atoms): 2,149 to 3,056 s each on 16 vCPUs (AMD EPYC)."]}